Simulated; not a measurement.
{"formula": "Sc4Co3Ga16", "space_group": "P4/mmm", "property": "Bader charges", "method": {"name": "r²SCAN, with Bader's analysis of the density", "program": "our DFT code", "known_error": "In our tests on over 100 crystals, our DFT code's and VASP's mean charges of an element differed by 0.01 e in the median, and by about 0.3 e at most, in perchlorates, where our DFT code's match a calculation with all the electrons."}, "notes": ["Sites are numbered by element in the order of the structure's list, and are given only where an element's atoms differ by 0.05 e or more.", "A Bader charge is not an oxidation state: in a salt it's usually smaller, and in an alloy it also counts how the atoms share the space.", "Our own script averages the atoms' charges, and gives any maximum of the density on a bond between two like atoms of a non-metal or metalloid to those atoms.", "Electrons between the atoms, as in an electride, count as an atom's unless the density has a maximum there.", "The remaining notes are on the crystal's structure and ground state.", "r²SCAN puts the magnetic metals Cr, Fe and Co too low in energy beside many of their compounds, so one that has been made can seem unstable, most of all where that element is among its competing phases."], "structure": {"cell": {"a": 5.845, "c": 10.71}, "sites": [["Sc", "4i", 0, 0.5, 0.1947], ["Co", "1a", 0, 0, 0], ["Co", "2e", 0, 0.5, 0.5], ["Ga", "2g", 0, 0, 0.2173], ["Ga", "2h", 0.5, 0.5, 0.1948], ["Ga", "4j", 0.2796, 0.2796, 0], ["Ga", "8r", 0.2505, 0.2505, 0.3807]], "relaxed_in": "r²SCAN", "starting_structure": "a calculated one from the Alexandria database"}, "values": {"mean_charges_e": {"Sc": 1.47, "Co": -0.59, "Ga": -0.26}, "charges_of_unlike_sites_e": {"Ga1": -0.43, "Ga2": -0.53, "Ga3": -0.37, "Ga4": -0.09}, "mean_basin_volumes_Å3": {"Sc": 11.4, "Co": 13.9, "Ga": 17.4}}, "ground_state": {"method": "r²SCAN", "program": "our DFT code", "energy_above_hull_meV_per_atom": 3, "magnetic_order": "none"}, "run_times": {"this_property": ["Our DFT code, r²SCAN single point with Bader charges (23 atoms, 294 k-points): 22 s on 16 vCPUs (AMD EPYC)."]}}